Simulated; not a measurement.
{"material": "amorphous In₆Te₇₆Se₁₈", "family": "selector and phase-change alloys", "design": {"base": "Te", "second": "In", "second_percent": 6, "third": "Se", "third_percent": 18, "fourth": null, "fourth_percent": 0}, "nominal_atomic_percent": {"In": 6.0, "Se": 18.0, "Te": 76.0}, "method": "One cell of this glass, which learned potentials quenched from the melt and DFT then relaxed. One cell's values scatter about the glass's. The melts were cooled under a load, which was chosen to bring six trial glasses near their measured densities. So fast a quench leaves more disorder than a real glass has, and the composition may really crystallise or unmix. VASP then calculated the cells in r²SCAN+rVV10 at one k-point, without spin. A cell counts as relaxed if no force is over 0.15 eV/Å. A learned potential proposes how the ions follow a strain or a field, and directions in which it slides are pinned. That can leave one cell's modulus a fifth too high. The moduli are Voigt's averages, an upper bound. Neighbours are counted within 0.4 Å of the sum of their covalent radii but not across four-membered rings, and their means are over the atoms. The mean bond length averages each kind of bond's median. The formation energy is from the elements' crystals and molecules, whose runs had their own cutoff and k-meshes, with no correction. The electrons' responses are plain r²SCAN's. The spectrum is of independent electrons on a finer mesh, with the empty bands raised by HSE06's shift. Tauc's line is fitted where α is 100,000 to 400,000 per cm. The index is at 1550 nm, from that spectrum alone. The index leaves out the defects' absorption, below the Tauc gap or under 0.25 eV in r²SCAN. A nearly gapless cell's index can be a fifth from the others'.", "check_against_measurements": {"summary": "Against measurements on chalcogenide films and glasses, this method's mean error, and its root-mean-square error in a change, were: density 3% low and 4% (32 cases, and 1 with no value); Young's modulus 14% low and 20% (32 cases); index 7% high and 11% (18 cases); dielectric constant κ 4% high and 24% (8 cases, and 2 with no value); Tauc gap 22% low and 29% (27 cases). Over amorphous materials of all sorts, they were 1% high and 2% for 50 bond lengths, and 1% high and 13% for 53 coordination numbers. Between like materials the Tauc gap did no better than predicting no change. There were too few cases to judge dielectric constant κ. No formation energy or thermal conductivity was compared.", "properties": {"density": {"bar": "met", "least_change_taken_as_resolved": "10%"}, "Young's modulus": {"bar": "missed, with an error in a change of 20%, against a bar of 13% and 44% for predicting no change", "least_change_taken_as_resolved": "22%"}, "refractive index": {"bar": "missed, with an error in a change of 11%, against a bar of 3.5% and 22% for predicting no change", "least_change_taken_as_resolved": "13%"}, "mean bond length": {"bar": "missed, with an error in a change of 2.7% among films, against a bar of 2% and 22% for predicting no change", "least_change_taken_as_resolved": "4%"}, "mean coordination number": {"bar": "missed, with an error in a change of 13% (15% among films), against a bar of 10% and 69% for predicting no change", "least_change_taken_as_resolved": "17%"}}, "failed": {"Tauc gap, between like materials": "an error in a change of 29%, against a bar of 9% and 24% for predicting no change"}}, "atoms_in_the_cell": {"In": 6, "Se": 18, "Te": 76}, "density_g_per_cm3": 5.563, "youngs_modulus_gpa": 19.166, "mean_coordination": 2.42, "mean_bond_length_angstrom": 2.774, "formation_energy_ev_per_atom": 0.025, "bulk_modulus_gpa": 16.565, "shear_modulus_gpa": 7.331, "failures": [], "structure_from_the_learned_potential": {"cubic_cell_side_angstrom": 15.097, "positions_angstrom": {"In": [[11.925, 2.737, 3.046], [8.385, 5.352, 6.267], [14.533, 4.556, 8.804], [14.036, 1.554, 10.349], [11.024, 3.504, 9.436], [12.904, 2.064, 6.682]], "Se": [[14.148, 3.123, 4.438], [3.713, 2.123, 5.508], [11.287, 4.416, 1.198], [12.256, 4.709, 7.436], [15.061, 2.307, 14.94], [1.586, 9.315, 2.616], [13.025, 0.159, 12.513], [10.428, 2.223, 5.162], [13.336, 4.003, 11.033], [8.563, 3.388, 8.001], [0.193, 2.196, 8.009], [5.673, 12.137, 4.844], [1.419, 1.302, 11.395], [5.294, 7.63, 13.039], [1.098, 6.496, 8.584], [11.701, 1.035, 8.96], [7.01, 14.13, 9.429], [13.273, 14.591, 5.925]], "Te": [[8.436, 14.263, 7.125], [8.057, 8.261, 10.606], [6.433, 12.248, 0.373], [13.507, 5.612, 14.015], [10.06, 14.421, 0.284], [12.69, 0.303, 1.83], [7.893, 7.952, 7.467], [10.87, 5.733, 4.916], [2.057, 5.63, 6.322], [3.269, 5.488, 10.563], [2.337, 0.024, 5.925], [1.074, 13.098, 9.482], [9.733, 14.96, 4.317], [2.821, 10.066, 14.217], [11.545, 8.477, 1.636], [13.394, 8.175, 7.394], [6.03, 14.429, 3.747], [6.856, 4.006, 2.432], [9.721, 4.713, 11.614], [7.925, 2.974, 14.432], [14.663, 0.334, 3.929], [5.259, 5.008, 12.534], [4.143, 15.037, 13.031], [6.02, 0.836, 6.128], [4.522, 1.646, 8.99], [9.781, 10.49, 13.559], [9.656, 6.016, 2.385], [14.992, 6.075, 4.677], [8.67, 1.371, 1.756], [3.049, 13.75, 3.543], [5.175, 7.42, 7.182], [3.828, 13.363, 9.244], [11.739, 13.366, 10.966], [5.676, 11.233, 12.133], [3.786, 8.567, 3.759], [0.311, 10.879, 13.259], [11.899, 12.234, 3.31], [7.945, 12.318, 11.013], [9.33, 12.413, 2.111], [11.432, 1.861, 13.625], [14.496, 7.366, 12.053], [2.164, 5.787, 0.557], [0.551, 13.45, 0.389], [11.228, 11.578, 6.574], [15.087, 8.945, 4.687], [7.839, 7.784, 13.481], [13.162, 10.775, 1.282], [4.6, 10.952, 8.056], [6.279, 14.955, 14.773], [4.52, 2.639, 1.635], [11.054, 8.882, 5.826], [2.09, 9.985, 6.6], [8.085, 11.676, 5.703], [10.661, 7.238, 10.684], [1.528, 3.175, 13.136], [13.573, 10.136, 9.342], [3.424, 12.563, 0.453], [11.185, 8.094, 13.941], [0.33, 12.577, 3.504], [5.97, 5.383, 4.807], [1.524, 0.847, 1.336], [10.875, 10.848, 9.361], [7.239, 4.545, 10.0], [12.111, 12.032, 13.473], [0.872, 13.454, 12.31], [4.952, 7.791, 1.389], [0.394, 12.26, 6.432], [14.724, 6.94, 1.007], [8.012, 8.903, 4.344], [2.575, 4.122, 2.881], [4.707, 4.424, 8.285], [7.386, 9.221, 1.609], [4.875, 9.212, 10.346], [2.017, 7.306, 12.761], [8.972, 1.504, 12.299], [5.591, 1.899, 11.56]]}}, "structure_relaxed_by_dft": {"cubic_cell_side_angstrom": 15.218, "positions_angstrom": {"In": [[11.606, 2.556, 2.954], [8.407, 5.343, 6.101], [14.667, 4.585, 8.592], [14.117, 1.652, 10.243], [11.146, 3.653, 9.407], [12.803, 2.028, 6.599]], "Se": [[13.973, 2.913, 4.203], [3.471, 1.907, 5.92], [11.503, 4.466, 1.151], [12.333, 4.738, 7.294], [15.171, 2.332, 15.054], [1.388, 9.373, 2.737], [13.186, 0.34, 12.596], [10.264, 2.247, 5.223], [13.513, 4.152, 10.893], [8.622, 3.538, 8.015], [0.051, 2.158, 7.818], [5.857, 12.384, 5.083], [1.336, 1.354, 11.387], [5.481, 7.766, 13.282], [1.313, 6.364, 8.335], [11.703, 1.118, 8.998], [7.324, 14.458, 9.744], [13.134, 14.628, 5.906]], "Te": [[8.53, 14.536, 7.419], [8.449, 8.459, 10.783], [6.442, 12.35, 0.68], [13.616, 5.738, 13.979], [10.104, 14.517, 0.325], [12.684, 0.029, 1.795], [7.754, 7.96, 7.307], [10.88, 5.854, 4.757], [2.181, 5.435, 6.068], [3.342, 5.675, 10.681], [2.179, 14.947, 6.061], [1.072, 13.334, 9.614], [9.62, 15.06, 4.327], [2.946, 10.252, 14.252], [11.581, 8.575, 1.684], [13.518, 8.059, 7.591], [5.915, 14.644, 3.835], [6.861, 4.071, 2.201], [9.848, 4.748, 11.665], [8.104, 3.037, 14.56], [14.663, 0.212, 4.02], [5.321, 5.204, 12.652], [4.281, 15.206, 13.156], [5.843, 0.865, 6.321], [4.573, 1.692, 9.216], [10.015, 10.761, 13.721], [9.748, 5.995, 2.176], [15.099, 5.812, 4.562], [8.738, 1.359, 1.855], [3.074, 13.775, 3.62], [5.07, 7.381, 6.855], [3.827, 13.38, 9.487], [12.095, 13.614, 11.154], [5.917, 11.459, 12.106], [3.757, 9.486, 3.653], [0.458, 10.964, 13.249], [12.151, 12.406, 3.185], [8.288, 12.511, 11.158], [9.398, 12.501, 2.244], [11.415, 1.782, 13.809], [14.691, 7.474, 12.048], [2.168, 5.704, 0.496], [0.571, 13.599, 0.368], [11.106, 11.482, 7.366], [15.122, 8.662, 4.862], [8.02, 8.001, 13.56], [13.361, 10.749, 1.316], [4.485, 11.069, 8.158], [6.385, 15.033, 14.932], [4.549, 2.518, 1.761], [11.059, 8.919, 6.086], [1.939, 10.002, 6.636], [8.131, 11.98, 6.256], [10.907, 7.204, 10.702], [1.469, 3.157, 13.193], [14.401, 10.168, 9.165], [3.385, 12.708, 0.453], [11.355, 8.316, 14.115], [0.27, 12.59, 3.475], [5.989, 5.493, 4.615], [1.419, 0.866, 1.393], [11.739, 10.662, 9.942], [7.304, 4.693, 10.018], [12.365, 12.263, 13.644], [0.896, 13.594, 12.398], [4.978, 7.982, 1.664], [15.079, 11.846, 6.186], [14.905, 6.882, 0.903], [8.25, 9.062, 4.715], [2.499, 4.029, 2.851], [4.838, 4.389, 8.423], [7.25, 9.449, 1.647], [5.072, 9.419, 10.434], [2.062, 7.358, 12.86], [8.955, 1.45, 12.401], [5.733, 2.005, 11.753]]}}, "run_times": ["melt and quench on a learned NEP in LAMMPS, and an anneal on PET-MAD-S 1.6, 6 runs (100 atoms): 696 to 801 s each on 4 vCPUs (Intel Xeon).", "r²SCAN+rVV10 relaxation in VASP, 6 runs (100 atoms): 930 to 3,211 s each on 16 vCPUs (AMD EPYC, Intel Xeon).", "r²SCAN response to a field in VASP, with no result, 3 runs: 97 to 6,772 s each on 16 vCPUs (AMD EPYC, Intel Xeon).", "r²SCAN+rVV10 elastic constants in VASP, 6 runs (100 atoms): 650 to 1,939 s each on 16 vCPUs (AMD EPYC, Intel Xeon).", "HSE06 levels in VASP, 4 runs (100 atoms): 207 to 295 s each on 16 vCPUs (AMD EPYC, Intel Xeon).", "r²SCAN optical spectrum in VASP, 4 runs (100 atoms): 684 to 1,060 s each on 16 vCPUs (AMD EPYC, Intel Xeon).", "r²SCAN response to a field in VASP (100 atoms): 3,547 s on 16 vCPUs (AMD EPYC).", "r²SCAN+rVV10 force constants in VASP (100 atoms): 760 s on 16 vCPUs (AMD EPYC)."]}